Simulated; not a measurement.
{"step": "MoNCl2* → MoNCl* + Cl*", "face": "β-Mo₂N(001)", "about": "Part of a network of reactions for the thermal atomic layer deposition of Mo2N on itself. The slab was cut from the crystal at rev-vdW-DF2's lattice (a = 4.244, c = 7.987 Å), and is 10.3 Å thick, with its lowest 67% of atoms held and Mo and N outermost. In rev-vdW-DF2 it had the lowest surface energy of 12 endings with the film's own formula, of 8 low-index faces that aren't polar, each in its smallest cell. In rev-vdW-DF2's tests of this slab with Cl, CO and an adatom, a finer k-mesh than the energies' moved an energy of adsorption by up to 0.03 eV (1.3%), a wider cell (where the site was the same) by 0.01 eV (0.4%), and more held layers by 0.01 eV (0.6%), where the percentages are of those energies' mean size. In rev-vdW-DF2 3.5% of the bulk crystal's phonon modes are imaginary, down to 125i cm⁻¹, so it may distort, though this slab didn't. By that functional's static energies this ending would take up more N wherever the film is stable, so a lone fragment here binds to a face that would probably be partly covered. Vibrations are taken on a rigid slab, so by the reduced mass the stretch of a bond to one of its N, other than H's, can be a quarter or more too low. The film is taken to be this form of the crystal, though it may grow in another, or be amorphous.", "method": "Plane-wave PAW DFT in our DFT code. rev-vdW-DF2 made the structures and vibrations, from starts that learned potentials proposed, and r²SCAN+rVV10, optB88-vdW and RPBE are single points on those structures. optB88-vdW is close kin to rev-vdW-DF2, so their agreement shows little, and RPBE has no dispersion, so it binds large fragments too weakly. A star marks what is adsorbed. Each fragment is alone in its cell on a clean face, where a film that grows is crowded and rough. Energies are electronic, with no zero-point energy unless they say so. The slab is Mo72N36, with its lowest 72 atoms held, in a cell of 1.08 nm² by 27.5 Å, with a dipole correction. Its k-mesh is 2×2 shifted for structures and 3×3 shifted for energies, which are extrapolated from a Gaussian smearing of 0.2 eV. Each energy had a search for lower electronic states. rev-vdW-DF2's also tested for a magnet, and the other methods have spin only where it found one. Wavenumbers are with the slab held still, so by the reduced mass the stretch of a bond to one of its atoms is too low, by up to about half where that atom is much the lighter. Reactants and products are each at their lowest found, and apart, from runs that aren't among those timed here. Atoms count as bonded within 1.22 times the sum of their covalent radii plus 0.1 Å, and hollows of different stacking aren't told apart.", "search": "The learned potential PET-MAD began 18 scans and 40 guesses with the bonds half made, and refined the lowest, which it also tried at 24 other places. Another learned potential climbed from 32 copies of the lowest tops. DFT tried 3 of the lowest paths, and a lower one may exist. Moves between sites and conformers are taken to be faster than the step. One calculator jumped between all these structures, which is the likely cause of any warning on its trajectory's energy.", "known_errors": ["Against 15 barriers of small molecules on Ru, Rh, Ir and NiAl, derived from measurements (three are those of functionals that match molecular beams, one of them RPBE), the mean absolute error was 0.41 eV (46% of the mean size) in rev-vdW-DF2, 0.50 (55%) in r²SCAN+rVV10, 0.35 (39%) in optB88-vdW and 0.16 (18%) in RPBE. On average rev-vdW-DF2 put the 7 from the gas 0.56 eV (77%) too low, the 5 splittings on the surface 0.29 eV (31%) too low and the 3 recombinations 0.28 eV (22%) too high. In rev-vdW-DF2, 29 differences between them of over 0.2 eV (0.87 on average) were 58% off, and 86% had the right sign. So rev-vdW-DF2 missed our pass mark (0.2 eV and 25%, with differences under 50% off and 85% right in sign). RPBE met it. Trends between faces are barely tested. No measured case had a halogen, a precursor or a large ligand, or was on Mo or a silicide.", "In all 26 whole reactions that were checked against tabulated enthalpies (of metal halides, carbonyls and RuO₄), all four methods put the way from the gaseous precursor to the film too far uphill, by a mean 1.6 to 1.9 eV a molecule (47% to 57% of the mean size). Their spread doesn't show this error, and how it's shared among the steps is unknown.", "A random 162 steps were searched again on PET-MAD alone, about three times as hard and from another seed. In rev-vdW-DF2 its top was over 0.1 eV lower (about 14% of a typical barrier) in 24, and that much higher in 11. Only 10 of the lower ones were converged saddles that lead to the products, and those were at most 0.5 eV lower.", "As a test of the program alone, VASP made r²SCAN+rVV10 single points on the same structures for 1099 steps of smaller fragments without spin. Its barriers differed from our DFT code's by a mean 0.004 eV (0.6% of their mean size), and by at most 0.03."], "outcome": "The top is a saddle that was converged on DFT's forces, with a negative curvature along its mode. DFT relaxations from its two sides gave the structures before and after it. Those could stop at 0.05 eV/Å, so either may be a shelf and no true minimum.", "top_above_the_reactants_eV": {"r²SCAN+rVV10": 0.42, "optB88-vdW": 0.39, "RPBE": 0.46}, "reaction_energy_eV": {"rev-vdW-DF2": -0.22, "r²SCAN+rVV10": -0.24, "optB88-vdW": -0.21, "RPBE": -0.14, "range": "0.10 eV, 49% of their mean size (0.03 eV without RPBE)", "signs": "agree"}, "rates": {"about": "By transition-state theory, at kT/h over the highest in free energy of the top and the two sides, with no tunnelling, diffusion or count of equivalent paths. Where two fragments meet, a constant is per site, and is to be multiplied by both coverages. The adsorbate's atoms vibrate harmonically on a rigid slab, with imaginary modes and those under 50 cm⁻¹ raised to that, which understates the entropy of what is loosely bound.", "°C": [200, 300, 400], "forward": {"rev-vdW-DF2_zero_point_change_to_the_top_eV": -0.02, "rev-vdW-DF2_prefactor_over_the_top_at_300_°C_per_s": "6.3e+12", "log10_rate_constant_per_s": {"rev-vdW-DF2": [8.5, 9.3, 9.8], "r²SCAN+rVV10": [8.6, 9.3, 9.9], "optB88-vdW": [8.9, 9.6, 10.1], "RPBE": [8.2, 9.0, 9.6], "range": [0.7, 0.6, 0.5], "range_without_RPBE": [0.4, 0.3, 0.3]}}, "backward": {"rev-vdW-DF2_zero_point_change_to_the_top_eV": -0.01, "rev-vdW-DF2_prefactor_over_the_top_at_300_°C_per_s": "3.3e+12", "log10_rate_constant_per_s": {"rev-vdW-DF2": [5.7, 6.9, 7.8], "r²SCAN+rVV10": [5.6, 6.8, 7.7], "optB88-vdW": [6.3, 7.4, 8.1], "RPBE": [6.2, 7.3, 8.1], "range": [0.7, 0.6, 0.4], "range_without_RPBE": [0.7, 0.6, 0.4]}}}, "in_rev-vdW-DF2": {"apart": {"MoNCl2*": "Mo to 4 Mo; Cl to 1 Mo (×2); N to 1 Mo", "MoNCl*": "Mo to 4 Mo; Cl to 1 Mo; N to 1 Mo", "Cl*": "Cl to 2 Mo"}, "along_the_path": {"before": {"eV_against_the_top_on_the_structures_mesh": -0.1, "parting_Mo1–Cl2_Å": 2.54, "bonded": "Mo to 4 Mo; Cl to 1 Mo (×2); N to 1 Mo"}, "top": {"eV_against_the_top_on_the_structures_mesh": 0.0, "parting_Mo1–Cl2_Å": 3.17, "bonded": "Mo to 4 Mo; Cl to 1 Mo (×2); N to 1 Mo"}, "after": {"eV_against_the_top_on_the_structures_mesh": -0.31, "parting_Mo1–Cl2_Å": 4.73, "bonded": "Mo to 4 Mo; Cl to 2 Mo; Cl to 1 Mo; N to 1 Mo"}}, "at_the_top": {"bonds_to_the_slab_Å": {"Mo1–Mo(s)": [2.54, 2.71, 2.85, 2.98], "Cl2–Mo(s)": [2.43], "Cl3–Mo(s)": [2.54], "N4–Mo(s)": [2.0]}, "own_bonds_Å": {"Mo1–Cl3": 2.47, "Mo1–N4": 1.77}, "bader_charge_e": -1.25, "bader_charges_e": {"Mo1": 0.95, "Cl2": -0.59, "Cl3": -0.6, "N4": -1.0}, "work_function_eV": {"clean": 4.15, "with_it": 4.8}, "d_band_centre_of_the_bonded_atoms_when_clean_eV": -0.3, "largest_move_of_a_slab_atom_Å": 0.19, "wavenumbers_cm-1": "68i 80 94 104 115 166 186 244 251 297 453 809", "structure_Å": "Mo1 0.00 0.00 1.61; Cl2 -2.17 -2.27 2.02; Cl3 1.54 -1.80 2.31; N4 -1.33 1.15 1.82; Mo(s) 1.30 1.22 -0.21; Mo(s) -1.61 -1.67 -0.26; Mo(s) 1.38 -1.69 -0.22; Mo(s) -1.61 1.28 -0.15"}}, "run_times": ["a search for a fragment's poses with the learned potential PET-MAD (112 atoms): 990 s on 16 vCPUs (Intel Xeon).", "a search for a step's saddles with the learned potential PET-MAD (112 atoms): 678 s on 16 vCPUs (Intel Xeon).", "rev-vdW-DF2 search for a saddle and its ends in our DFT code, with the learned potential PET-MAD choosing the steps, 4 runs (112 atoms): 380 to 6,657 s each on 16 vCPUs (AMD EPYC, Intel Xeon).", "rev-vdW-DF2 relaxation of a slab in our DFT code (108 atoms): 56 s on 16 vCPUs (AMD EPYC).", "rev-vdW-DF2 single point on a slab in our DFT code, with a search for lower electronic states, 3 runs (108 to 112 atoms): 31 to 1,487 s each on 16 vCPUs (AMD EPYC, Intel Xeon).", "r²SCAN+rVV10 single point on a slab in our DFT code, with a search for lower electronic states, 2 runs (108 to 112 atoms): 227 to 563 s each on 16 vCPUs (AMD EPYC, Intel Xeon).", "optB88-vdW single point on a slab in our DFT code, with a search for lower electronic states, 2 runs (108 to 112 atoms): 95 to 101 s each on 16 vCPUs (AMD EPYC, Intel Xeon).", "RPBE single point on a slab in our DFT code, with a search for lower electronic states, 2 runs (108 to 112 atoms): 64 to 122 s each on 16 vCPUs (AMD EPYC, Intel Xeon).", "searches for saddles and their ends with a learned potential, and not DFT (112 atoms): 18 s on one shared H100.", "rev-vdW-DF2 force constants of an adsorbate by finite differences in our DFT code (112 atoms): 866 s on 16 vCPUs (Intel Xeon)."]}